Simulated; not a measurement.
{"formula": "Cs2RbCo(CN)6", "space_group": "P2_1/c", "property": "surface energy and band edges", "of": {"face": "(0 0 1)", "termination": "half a plane of Cs2N2, with C at 1.04 Å beneath it as cut"}, "method": {"name": "r²SCAN on a slab, with HSE06 for the band edges that are marked so", "program": "dft", "known_error": "In our tests on ten faces, ionisation energies were on average 0.4 eV off in HSE06 and 0.8 in r²SCAN, and up to 1.1 and 1.7 too low (MgO), and seven faces' affinities 0.3 and 0.4 eV off on average, and up to 0.9 and 1.2; the surface energy is untested."}, "notes": ["The band edges are the crystal's own, and leave out the face's states in the gap.", "The cut leaves half of one plane on each side, and a face that ends in a whole plane can have very different values.", "The cut breaks 9.4 Cs–N (3.22 to 3.68 Å) and 3.1 Rb–N (2.96 Å) bonds per nm², for the two new faces together.", "The slab is bare and stoichiometric. A learned potential (PET-OMat) chose its cut and starting positions, from which r²SCAN relaxed it, with its middle held. A reconstruction may have been missed.", "The remaining notes are on the crystal's structure and ground state.", "The gap in r²SCAN is typically 20 to 30% too narrow, by our tests.", "r²SCAN puts the magnetic metals Cr, Fe and Co too low in energy beside many of their compounds, so this crystal's energy above the hull may be too high."], "caution": "Some of these results are doubtful; see the notes after them.", "structure": {"cell": {"a": 7.75, "b": 8.274, "c": 13.471, "beta": 124.13}, "sites": [["Cs", "4e", 0.2209, 0.0738, 0.7466], ["Rb", "2a", 0, 0, 0], ["Co", "2d", 0.5, 0, 0.5], ["C", "4e", 0.2681, 0.1208, 0.4657], ["C", "4e", 0.3377, 0.6888, 0.9532], ["C", "4e", 0.4233, 0.0296, 0.3424], ["N", "4e", 0.121, 0.1935, 0.442], ["N", "4e", 0.2343, 0.6957, 0.4234], ["N", "4e", 0.377, 0.0516, 0.245]], "relaxed_in": "r²SCAN", "starting_structure": "a calculated one from the Open Quantum Materials Database", "slab": {"atoms": 64, "thickness_A": 22.3, "surface_cell": {"a": 7.75, "b": 8.27, "gamma": 90.0}}}, "values": {"surface_energy_J_per_m2": 0.19, "ionisation_energy_eV": 6.53, "electron_affinity_eV": 1.63, "ionisation_energy_hse06_eV": 7.65, "electron_affinity_hse06_eV": 0.73, "gap_at_face_eV": 4.69, "filled_surface_states_above_valence_top_eV": 0.21, "tensile_surface_stress_averaged_over_directions_N_per_m": 0.0, "outer_atoms_move_out_from_slab_middle_A": {"N": 0.01, "Cs": -0.33}}, "ground_state": {"method": "r²SCAN", "program": "dft", "energy_above_hull_meV_per_atom": 26, "magnetic_order": "none"}, "notes_on_the_results": {"notes": ["The band edges in HSE06 rest on its gap for the crystal, of 6.93 eV. If this gap lies between the filled and the empty d levels of Co, HSE06 may overstate it, since in pyrite it sets such levels over 1 eV farther apart than GW does (Zhang and Jiang, 2021, Front. Chem. 9, 747972).", "Another cut of this face gives 0.23 J/m²."]}, "run_times": {"this_property": ["The learned potential PET-OMat, first guess at the structure, which DFT may not use (32 atoms): 10 s on 4 vCPUs (Intel Xeon).", "The learned potential PET-OMat, screening and relaxations of candidate slabs, 4 runs (at most 128 atoms): from 2.1 min (1 face) to 12 min (12 faces) on 16 vCPUs (Intel Xeon), summing to 21 min.", "r²SCAN relaxation in a fixed cell, 8 runs (cell with vacuum): from 22 s (32 atoms, 6 k-points, 6 steps) to 75 s (96 atoms, 4 k-points, 5 steps) on 16 vCPUs (AMD EPYC), summing to 6.4 min.", "r²SCAN single point, 12 runs: from 7 s (32 atoms, 3×3×3 k-mesh) to 47 s (96 atoms, 6 k-points, cell with vacuum) on 16 vCPUs, summing to 4.5 min.", "r²SCAN single point, 3 runs (32 atoms): from 19 s (18 k-points) to 34 s (4 k-points, cell with vacuum) on 4 vCPUs (Intel Xeon), summing to 85 s.", "r²SCAN single point with band energies, 4 runs (cell with vacuum): from 50 s (64 atoms, 9 k-points, bands at 16 k-points) to 1.7 min (96 atoms, 6 k-points, bands at 14 k-points) on 16 vCPUs (AMD EPYC), summing to 5.0 min.", "r²SCAN single point with band energies, 2 runs (32 atoms, bands at 1 k-point): 14 s (8 k-points) and 19 s (12 k-points) on 4 vCPUs (Intel Xeon).", "HSE06 single point with band energies (32 atoms, 8 k-points, bands at 1 k-point): 21 s on 32 vCPUs (Intel Xeon).", "HSE06 single point, 4 runs (4 k-points, cell with vacuum): from 47 s (32 atoms) to 2.1 min (64 atoms) on 16 vCPUs (AMD EPYC), summing to 5.7 min.", "Together these used 12 vCPU-hours.", "These runs were for 4 cuts of its faces together."]}}